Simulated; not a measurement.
{"formula": "Zn4SeS3", "space_group": "R3m", "property": "point defect", "of": {"defect": "F on S's site", "site": ["S", "3a", 0, 0, 0.558]}, "method": {"name": "r²SCAN supercell at one k-point, searched from several starting structures in PBEsol, corrected for its size, and set against HSE06's band edges", "program": "VASP 6.6.1, with our DFT code for the band edges and the permittivity, and pydefect 0.10.1 for the correction", "known_error": "Twenty donors' levels were 0.15 eV from measured ones on average, but the seven deeper than 0.1 eV were 0.4 off and the worst 1.4; formation energies were 0.5 eV off for Schottky and Frenkel pairs, nearly all in halides, and a like calculation of neutral oxygen vacancies was 0.8 eV off."}, "notes": ["Charges from +1 to −1 were calculated, in a supercell of 56 atoms whose images lie 10.2 Å apart. There, at one mean-value k-point, away from Γ, VASP relaxed twelve defect structures with PBEsol, and then, with r²SCAN, the best at each charge that the defect held. A relaxation stops, often at its first step in the second functional, once it is predicted to gain under 4 meV more in the first or 8 meV in the second, and that gain is counted. One that runs out of steps may have up to 50 meV left. The size correction (after Kumagai and Oba) uses a static permittivity of 8.8. Of three sites it is on the one that is lowest at a charge of +1, by 0.04 and 0.21 eV in PBEsol. Its other charges were started only there, and on another site its levels may differ.", "The remaining notes are on the crystal's structure and ground state.", "The gap in r²SCAN is typically 20 to 30% too narrow, by our tests."], "caution": "Some of these results are doubtful; see the notes after them.", "structure": {"cell": {"a": 3.859, "c": 37.837}, "sites": [["Zn", "3a", 0, 0, 0], ["Zn", "3a", 0, 0, 0.2445], ["Zn", "3a", 0, 0, 0.4963], ["Zn", "3a", 0, 0, 0.748], ["Se", "3a", 0, 0, 0.3092], ["S", "3a", 0, 0, 0.0615], ["S", "3a", 0, 0, 0.558], ["S", "3a", 0, 0, 0.8097]], "relaxed_in": "r²SCAN", "starting_structure": "a calculated one from the Alexandria database"}, "values": {"host_band_gap_eV": 2.72, "stable_charges": [1, -1], "transition_levels": [{"charges": "+1/-1", "above_valence_band_eV": 2.0, "below_conduction_band_eV": 0.72}], "formation_energy_with_fermi_level_at_valence_band_top_eV": {"+1": -0.19, "-1": 3.81}, "formation_energy_with_fermi_level_in_mid_gap_eV": 1.17, "growth_for_these_energies": {"favours_the_defect": "most", "chemical_potentials_from_elements_at_0_K_eV": {"F": -3.89, "S": -1.96}, "in_equilibrium_with": ["the phases into which the crystal would decompose, in its place", "elemental Zn", "solid ZnSe from the Materials Project", "solid ZnF₂ from the Materials Project"]}}, "ground_state": {"method": "r²SCAN", "program": "our DFT code", "energy_above_hull_meV_per_atom": 10, "magnetic_order": "none"}, "notes_on_the_results": {"notes": ["Aligned by the mean electrostatic potential, HSE06's valence-band top lies 0.37 eV below r²SCAN's, and its conduction-band bottom 0.20 eV above r²SCAN's, whose gap is 2.14 eV with the supercell's settings. Unless it is said below, a deep level stays put while those edges move, so its depth changes by that edge's shift.", "The level (+1/−1) takes more than one electron at once (negative U), and there the charge 0 lies 0.19 eV higher with its electron self-trapped (and its self-interaction taken out).", "At a charge of +1, it has 2 Zn at 2.04 Å, where S had 4 Zn at 2.35 Å (of which 2 Zn are now 3.04 to 3.25 Å away), and lies 0.5 Å off the site. At a charge of −1, it has 2 Zn at 1.99 Å, where S had 4 Zn at 2.35 Å (of which 2 Zn are now 2.76 to 2.89 Å away), and lies 1.2 Å off the site, and 2 Zn atoms have moved 0.6 to 0.7 Å towards the defect's site.", "These energies put the crystal 10 meV per atom above its competing phases of other formulas, which is within the functional's error, so it is taken as level with them, which narrows the chemical potentials' range or fixes them.", "The following capture's numbers are only for information, and aren't settled, since one of its two states is never stable. At a charge of 0 the defect can capture a hole from the valence-band top, which frees 2.19 eV. The atoms then move, by 7.4 amu^½ Å in mass-weighted distance, and give 0.91 eV to phonons, so the emission peaks at 1.28 eV. Of that relaxation, 0.14 eV is the correction for the cell's size, mostly for the ions' polarisation beyond it. The motion and its forces are only those within the cell. By the forces that set off that motion, the phonons' mean energy is 22 meV, and so the Huang–Rhys factor is 41. That makes the band 0.34 eV wide at half its height in the cold, and 0.53 eV at 300 K. The two states' parabolas cross 0.45 eV up, which is the classical barrier to capture without light. Any error in HSE06's gap passes into these energies. This capture is at the level (+1/0), 2.19 eV above the valence-band top and 0.53 eV below the conduction-band bottom. That isn't among the levels above, since the state at a charge of 0 misses being stable by 0.19 eV where it comes nearest. In that state the electron traps itself. 35% of its orbital is on one Zn, with 14% in all on two S, 7% on one Se and 6% on one F nearby. The Zn's 2 bonds to S, of 2.27 Å, lengthen by 0.12 Å, and its bond to Se, of 2.37 Å, lengthens by 0.14 Å. The Zn moves 0.57 Å relative to those neighbours.", "With the Fermi level at the valence-band top, the formation energy is 1.99 eV at a charge of 0. By these runs that charge is never stable.", "F₂ is taken as no richer than at 1000 K and 1 bar, and all else is at 0 K. With the Fermi level less than 0.19 eV above the valence-band top its energy is below zero, so it would form until it had pushed the Fermi level back.", "Only the nearest neighbours are listed, so longer bonds may be left out. HSE06 often makes so wide a gap too narrow, by a few tenths of an eV or, in the widest, by over 2 eV, so levels may lie further from one edge or both than is given, and one just inside the true gap may be missed. The edges' error also passes into the formation energies of charged states, and of those with a shallow or localised carrier."]}, "run_times": {"this_property": ["Our DFT code, r²SCAN single point (8 atoms, 100 k-points): 6 s on 4 vCPUs (AMD EPYC).", "Our DFT code, HSE06 single point (8 atoms, 100 k-points): 10 min on 16 vCPUs (AMD EPYC).", "Our DFT code, r²SCAN single point with band energies (8 atoms, 128 k-points, bands at 4 k-points): 7 s on 4 vCPUs (Intel Xeon 6975P-C).", "Our DFT code, r²SCAN DFPT Γ-point phonons, permittivity and Born charges with their ground state (8 atoms, 98 k-points, 392-point k-mesh for the density and further k-points of its own for the field's response): 34 s on 16 vCPUs (AMD EPYC).", "pydefect, finite-size charge corrections, 17 runs: 2 to 5 s each on 4 vCPUs, summing to 52 s.", "Its runs, timed or not, include those on the perfect crystal, and any on an element, but not those behind its hull of competing phases."]}}